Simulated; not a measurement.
{"title": "The residual resistivity of amorphous Ru72Ta18N10", "composition, at.%": {"Ru": 72.1, "Ta": 17.9, "N": 10.0}, "series": ["The residual resistivity of amorphous Ru–Ta–N with Ru:Ta about 4:1", "The residual resistivity of amorphous Ru–Ta–N with about 10 at.% N"], "method": "The Kubo–Greenwood formula, summed by our own script on the levels and velocities of plane-wave PAW DFT in VASP 6.6.1, in r²SCAN, PBEsol and LDA, all on structures that PBEsol relaxed at 520 eV on 2×2×2 k-points. Each method has one self-consistent run on each cell, on 8 other inequivalent k-points, at 400 eV, with a Gaussian smearing of 0.1 eV and the PBE PAW datasets N, Ru and Ta. The runs have no spin, and no moments were tried. A periodic cell conducts perfectly by itself, so each one's conductivity, as a mean over directions, was summed with an added scattering rate η of 0.1 to 0.5 eV (a Lorentzian's half width), and fitted to 1/(ρ + aη) + cη. The result is the cells' mean ρ, and the extrapolation is our own. The atoms are at rest, so it leaves out phonons, as well as grain boundaries, surfaces, spin–orbit coupling and localisation beyond the cell.", "structures found by": "Three glasses of 140 atoms in a cube were quenched on the learned potential PET-MAD-XS, which has no spin, with every mass set to 40 u. Each random packing was held at 4200 K for 4 ps, cooled to 1260 K at a fixed volume, in 20 ps, and then further at zero pressure. The learned potential PET-MAD relaxed its atoms, and PBEsol then relaxed those and its volume. That is a far faster quench than any real one, and a deposited film may be less dense, differently ordered, partly crystalline or of several phases.", "our tests": "We haven't tested the size of the glass's cell, or the speed of its quench.", "lab check": "This method missed its lab check on glasses. r²SCAN (or PBEsol, for one with moments) was off by a factor of 1.5 on average, where our limit for passing is 1.35, against the measured resistivities of 14 amorphous alloys of transition metals with Si, Al or N. It was too low for 12 of them, and sevenfold too low for the richest in Si. It also put two of Ti with Si in the wrong order, among three pairs that differ only in composition. All were of two elements, only one had N, and none had Cu, Ru, Rh, Ir, B, C, O or two transition metals.", "results": {"r²SCAN": {"the residual resistivity, in µΩ·cm": 126, "the same from each cell alone, µΩ·cm": [121, 128, 128], "the same from η of 0.2 to 0.6 eV, µΩ·cm": 124, "states at the Fermi level, per eV and atom": 0.79}, "PBEsol": {"the residual resistivity, in µΩ·cm": 121, "the same from each cell alone, µΩ·cm": [116, 123, 123], "the same from η of 0.2 to 0.6 eV, µΩ·cm": 119, "states at the Fermi level, per eV and atom": 0.84}, "LDA": {"the residual resistivity, in µΩ·cm": 119, "the same from each cell alone, µΩ·cm": [115, 121, 122], "the same from η of 0.2 to 0.6 eV, µΩ·cm": 118, "states at the Fermi level, per eV and atom": 0.84}}, "the methods' range, as % of their mean": 6, "each element's rough share of the states at the Fermi level within the atoms' spheres, in r²SCAN, %": {"Ru": 88, "Ta": 10, "N": 1}, "the relaxed cells, in PBEsol": {"density, g/cm³": 12.9, "shortest and typical distance from an atom of the first element to the nearest of the second, Å": {"N–N": [2.64, 2.78], "N–Ta": [1.95, 2.08], "N–Ru": [1.91, 2.02], "Ta–Ta": [2.83, 3.08], "Ta–Ru": [2.4, 2.58], "Ru–Ru": [2.36, 2.52]}}, "the first cell": {"vectors, Å": [[12.428, 0.0, 0.0], [0.0, 12.428, 0.0], [0.0, 0.0, 12.428]], "atoms, Å": [["N", 7.04, 0.35, 3.74], ["N", 1.03, 7.83, 6.16], ["N", 8.6, 6.11, 8.66], ["N", 11.08, 0.84, 8.33], ["N", 10.49, 10.93, 9.42], ["N", 2.39, 9.61, 4.46], ["N", 4.62, 9.79, 6.65], ["N", 11.01, 1.06, 4.35], ["N", 6.17, 0.35, 6.55], ["N", 1.36, 0.48, 8.0], ["N", 7.16, 10.5, 5.23], ["N", 3.37, 2.49, 7.49], ["N", 1.43, 4.53, 7.82], ["N", 3.11, 7.04, 4.73], ["Ru", 4.89, 7.62, 4.11], ["Ru", 6.48, 10.79, 10.76], ["Ru", 7.0, 3.71, 10.5], ["Ru", 12.1, 2.68, 5.43], ["Ru", 11.69, 11.96, 1.67], ["Ru", 3.24, 10.77, 11.0], ["Ru", 5.04, 5.4, 10.41], ["Ru", 0.18, 7.5, 9.5], ["Ru", 9.31, 2.21, 10.42], ["Ru", 11.5, 7.5, 1.2], ["Ru", 6.8, 6.87, 8.65], ["Ru", 6.34, 9.0, 2.32], ["Ru", 6.91, 6.46, 3.0], ["Ru", 9.21, 0.29, 1.71], ["Ru", 11.15, 11.44, 11.31], ["Ru", 0.87, 5.02, 12.09], ["Ru", 3.27, 12.29, 4.01], ["Ru", 11.05, 6.16, 11.0], ["Ru", 4.24, 6.84, 8.53], ["Ru", 8.63, 7.79, 6.95], ["Ru", 0.84, 9.94, 10.42], ["Ru", 9.29, 5.61, 2.2], ["Ru", 10.43, 11.44, 3.87], ["Ru", 1.67, 6.52, 7.54], ["Ru", 3.11, 5.31, 3.72], ["Ru", 7.46, 8.86, 12.31], ["Ru", 9.33, 4.65, 9.7], ["Ru", 7.89, 2.78, 8.26], ["Ru", 4.05, 5.98, 6.15], ["Ru", 11.96, 1.39, 10.18], ["Ru", 5.55, 8.12, 10.59], ["Ru", 3.3, 7.41, 2.01], ["Ru", 5.84, 7.03, 0.74], ["Ru", 3.34, 11.74, 1.18], ["Ru", 9.51, 3.05, 6.03], ["Ru", 5.33, 3.0, 0.24], ["Ru", 10.01, 8.91, 4.82], ["Ru", 4.5, 5.12, 1.6], ["Ru", 11.54, 7.59, 6.24], ["Ru", 9.04, 10.05, 10.54], ["Ru", 0.52, 0.33, 4.41], ["Ru", 5.53, 11.85, 2.63], ["Ru", 2.48, 11.0, 8.48], ["Ru", 2.22, 5.99, 10.15], ["Ru", 11.69, 10.56, 6.0], ["Ru", 2.22, 0.77, 9.82], ["Ru", 9.26, 7.15, 0.14], ["Ru", 5.28, 3.69, 3.59], ["Ru", 1.11, 2.56, 8.2], ["Ru", 6.71, 11.78, 8.21], ["Ru", 4.45, 2.52, 10.33], ["Ru", 1.6, 4.31, 5.91], ["Ru", 8.53, 5.11, 6.97], ["Ru", 6.81, 1.86, 2.36], ["Ru", 3.38, 4.42, 11.88], ["Ru", 9.16, 6.35, 4.79], ["Ru", 5.03, 9.68, 0.26], ["Ru", 1.66, 3.24, 10.53], ["Ru", 1.2, 6.2, 1.91], ["Ru", 4.21, 3.47, 5.9], ["Ru", 8.84, 7.55, 10.13], ["Ru", 7.01, 4.51, 1.37], ["Ru", 12.4, 9.83, 0.51], ["Ru", 2.14, 3.68, 1.75], ["Ru", 4.36, 11.84, 6.68], ["Ru", 12.34, 4.87, 9.01], ["Ru", 5.93, 4.49, 7.94], ["Ru", 4.15, 1.77, 2.2], ["Ru", 11.33, 5.04, 6.25], ["Ru", 11.62, 9.36, 2.93], ["Ru", 2.79, 8.56, 9.62], ["Ru", 8.66, 12.26, 11.63], ["Ru", 6.88, 3.22, 5.89], ["Ru", 7.61, 9.45, 8.59], ["Ru", 7.86, 4.09, 3.74], ["Ru", 11.0, 8.67, 11.27], ["Ru", 10.54, 6.51, 8.31], ["Ru", 2.35, 9.44, 0.63], ["Ru", 7.47, 8.48, 4.71], ["Ru", 0.52, 4.57, 3.72], ["Ru", 1.77, 10.94, 5.84], ["Ru", 7.2, 11.14, 0.86], ["Ru", 10.68, 1.42, 0.03], ["Ru", 10.47, 4.22, 3.99], ["Ru", 0.48, 2.39, 0.21], ["Ru", 11.39, 6.66, 3.6], ["Ru", 11.35, 3.65, 11.14], ["Ru", 4.6, 12.39, 9.63], ["Ru", 11.43, 4.55, 1.28], ["Ru", 2.97, 1.82, 12.35], ["Ru", 9.15, 4.51, 12.19], ["Ru", 3.74, 9.75, 2.78], ["Ru", 9.33, 3.02, 1.89], ["Ru", 6.85, 1.05, 10.11], ["Ru", 1.62, 0.97, 2.04], ["Ru", 0.9, 7.6, 11.87], ["Ru", 5.76, 8.06, 6.76], ["Ru", 7.24, 6.04, 11.37], ["Ru", 0.79, 9.12, 7.72], ["Ru", 8.14, 0.87, 6.59], ["Ru", 9.69, 10.19, 0.87], ["Ta", 12.34, 11.57, 8.57], ["Ta", 6.55, 5.87, 5.55], ["Ta", 3.55, 7.2, 11.98], ["Ta", 5.44, 1.17, 4.77], ["Ta", 5.32, 1.82, 7.79], ["Ta", 4.88, 9.77, 8.7], ["Ta", 8.68, 10.53, 6.44], ["Ta", 2.5, 1.03, 6.37], ["Ta", 9.23, 0.04, 8.97], ["Ta", 8.02, 10.91, 3.4], ["Ta", 10.81, 2.93, 8.2], ["Ta", 2.43, 2.57, 3.99], ["Ta", 7.79, 2.1, 0.05], ["Ta", 8.96, 8.23, 2.46], ["Ta", 10.53, 9.14, 8.34], ["Ta", 10.73, 0.47, 6.33], ["Ta", 8.88, 1.41, 4.06], ["Ta", 11.74, 2.18, 2.71], ["Ta", 3.4, 4.24, 8.51], ["Ta", 5.3, 0.29, 12.32], ["Ta", 3.06, 8.56, 6.22], ["Ta", 5.28, 10.2, 4.77], ["Ta", 1.16, 12.24, 11.97], ["Ta", 1.31, 10.72, 2.97], ["Ta", 1.2, 7.86, 4.06]]}, "run_times": ["melting and quenching, on the learned potential PET-MAD-XS, 3 runs (140 atoms): 1,326 to 1,408 s each on 4 vCPUs (AMD EPYC).", "relaxations with the learned potential PET-MAD, and not DFT, 3 runs (140 atoms): 27 to 53 s each on 4 vCPUs (AMD EPYC).", "PBEsol relaxation, in VASP, 6 runs (140 atoms): 555 to 3,889 s each on 32 vCPUs (AMD EPYC, Intel Xeon).", "r²SCAN single point with optical matrix elements, in VASP, 3 runs (140 atoms): 1,793 to 2,710 s each on 32 vCPUs (AMD EPYC).", "PBEsol single point with optical matrix elements, in VASP, 3 runs (140 atoms): 882 to 1,193 s each on 32 vCPUs (AMD EPYC, Intel Xeon).", "LDA single point with optical matrix elements, in VASP, 3 runs (140 atoms): 1,341 to 1,745 s each on 32 vCPUs (AMD EPYC, Intel Xeon)."]}